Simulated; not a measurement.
{"formula": "Ca4As2S", "space_group": "I-42d", "property": "band gap under pressure", "method": {"name": "r²SCAN, from cells of slightly less and more volume with the shape and atoms relaxed, at 0 K", "program": "dft", "known_error": "In our tests of r²SCAN on nine mostly stiff crystals without moments, the gap's dE/d ln V was on average 1.0 eV from the measured one and its dE/dP 7 meV per GPa, though a soft crystal's error per GPa can be many times that."}, "notes": ["The remaining notes are on the crystal's structure and ground state.", "The gap in r²SCAN is typically 20 to 30% too narrow, by our tests."], "caution": "Some of these results are doubtful; see the notes after them.", "structure": {"cell": {"a": 8.803, "c": 8.877}, "sites": [["Ca", "16e", 0.0694, 0.1849, 0.3102], ["As", "8d", 0.3679, 0.25, 0.125], ["S", "4a", 0, 0, 0]], "relaxed_in": "r²SCAN", "starting_structure": "a calculated one from the Alexandria database"}, "values": {"gap_slope_with_pressure_meV_per_GPa": -10.6, "gap_slope_with_log_volume_eV": 0.5, "least_direct_gap_slope_with_log_volume_eV": 0.5, "hydrostatic_bulk_modulus_GPa": 47.2}, "ground_state": {"method": "r²SCAN", "program": "dft", "energy_above_hull_meV_per_atom": 17, "band_gap_eV": 2.02, "magnetic_order": "none"}, "notes_on_the_results": {"notes": ["With 2% less and more volume (steps of 0.02 in ln V), and the shape and atoms relaxed, the pressure changes by +0.99 and −0.90 GPa, which is a bulk modulus of 47.2 GPa. Each 1% of volume changes a by 0.31% and c by 0.38%.", "The r²SCAN gap changes by −13 meV when squeezed and by +7 meV when stretched, so dE/d ln V is 0.50 eV and dE/dP is −10.6 meV per GPa. The two sides differ, so that slope is rough.", "The gap stays direct, so the least direct gap has nearly the same slope.", "A slope of under 1 eV in the volume is within the method's error, so even its sign is unsure."]}, "run_times": {"this_property": ["r²SCAN relaxation in a fixed cell, 5 runs (14 atoms, 5×5×5 k-mesh): from 11 s (1 step) to 27 s (4 steps) on 16 vCPUs (AMD EPYC), summing to 87 s.", "r²SCAN single point with band energies, 3 runs (14 atoms, 3×3×3 k-mesh, bands at 13 k-points): 13 s each on 4 vCPUs (AMD EPYC), summing to 39 s.", "Together these used 26 vCPU-minutes."]}}